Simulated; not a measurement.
{"formula": "Ta4W3Al", "space_group": "Pmmm", "property": "optical response and colour of a metal", "method": {"name": "r²SCAN", "program": "dft", "known_error": "In our tests on 21 metals, its reflectance near 633 nm missed the measured one by 4 percentage points in the median, but by 19 to 28 in copper, TiN and AuAl₂, and in an earlier test by 38 in VN."}, "notes": ["The spectrum is that of independent particles, without local fields or spin–orbit coupling. The free electrons' damping isn't calculated, but taken as 0.1 eV. The transitions between bands are smeared by 0.1 eV, and their lifetimes, which would smooth peaks and dips, are left out.", "A reflectance is a flat surface's at normal incidence, and the colour is that of its mirror reflection in daylight. They and ε are means over polarisations. The film is free-standing and has that mean ε, and the sunlight is AM1.5G. The sphere is far smaller than the wavelength, and a value for a range is a mean over photon energy.", "The lowest plasmon is taken as the first energy at which ε₁ rises through zero with an ε₂ under 2, or under 5 if that zero is sharp. The strongest peak of energy loss can lie far higher. Over 8 eV ε₁ often grazes zero, so the plasmon can be many eV wide, and another zero could have counted. Its energy hasn't been tested against measurement."], "values": {"unscreened_plasma_energy_of_free_electrons_eV": 4.01, "least_unscreened_plasma_energy_over_polarisations_eV": 3.32, "polarisation_of_plasmon_and_onset": "along a", "lowest_plasmon_eV": 22.65, "interband_onset_eV": null, "reflectance_percent": {"450 nm": 53, "550 nm": 58, "633 nm": 62, "650 nm": 62}, "permittivity_at_633_nm": {"ε1": -1.3, "ε2": 34}, "interband_ε2": {"0.5 eV": 57, "0.75 eV": 41, "1 eV": 33, "1.25 eV": 34, "1.5 eV": 38, "2 eV": 32, "3 eV": 19, "5 eV": 17}, "plasmonic_quality_−ε1/ε2_at_633_nm": 0.04, "colour_CIELAB": {"L*": 81, "a*": 1, "b*": 5, "C*": 6}, "sunlight_absorbed_by_an_opaque_piece_percent": 40, "daylight_through_a_10_nm_film_percent": 16, "width_of_hyperbolic_range_eV": 0.0, "absorption_of_a_small_sphere_in_water_um2_per_um3": {"400 to 700 nm": 11, "700 to 1350 nm": 3.5}, "mean_interband_ε2_from_800_to_2500_nm": 38}, "structure": {"cell": {"a": 3.28, "b": 4.503, "c": 9.102}, "sites": [["Ta", "1a", 0, 0, 0], ["Ta", "1c", 0, 0, 0.5], ["Ta", "2r", 0, 0.5, 0.2468], ["W", "1f", 0.5, 0.5, 0], ["W", "2s", 0.5, 0, 0.258], ["Al", "1h", 0.5, 0.5, 0.5]], "relaxed_in": "r²SCAN", "starting_structure": "a calculated one from the Alexandria database"}, "ground_state": {"method": "r²SCAN", "program": "dft", "energy_above_hull_meV_per_atom": 44, "magnetic_order": "none"}, "notes_on_the_results": {"notes": ["The free electrons' plasma energy is 4.01 eV (5.0 along a, 3.5 along b and 3.3 along c). The plasmon is given for light polarised along a, where the crystal conducts best. That polarisation's ε₁ first rises through zero at 1.07 eV, but with an ε₂ of 30 that is too damped to count as a plasmon. The lowest zero that is sharp, or has little loss, is the plasmon at 22.65 eV.", "For light polarised along a, the ε₂ of the transitions between bands is already over 1 at 0.3 eV, the lowest energy that is looked at, so no onset is given. A clear window, in which it stays under 1 just above the plasmon, is looked for only where the plasmon lies under 5 eV.", "At 633 nm, by axis, ε is 0.32 + 33i along a, −2.1 + 33i along b and −2.2 + 35i along c.", "The absorption of a small sphere of it in water has no strong, clear peak between 0.5 and 5 eV, but rises to 32 μm² per μm³ by 5 eV. The sphere's plasmon needs ε₁ near −3.5 and a small ε₂.", "From 0.70 eV to 1.06 eV, ε₁ is negative for one polarisation and positive for another, and that is the widest of several such stretches. But to count as hyperbolic it has to be larger in size than ε₂ in both, and no such range is 0.05 eV wide. Within that stretch it comes nearest at 0.89 eV, where ε is −11 + 35i along a, 12 + 36i along b and 2.0 + 45i along c."]}, "run_times": {"this_property": ["r²SCAN single point with independent-particle optics (8 atoms, 440 k-points, 220-point k-mesh for the optics, 126 bands, k·p interpolation between the k-points): 72 s on 4 vCPUs (AMD EPYC)."]}}